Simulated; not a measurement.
{"formula": "Y3ZnC", "space_group": "Pm-3m", "property": "relaxed structure and formation energy", "method": {"name": "r²SCAN", "program": "dft", "known_error": "On alloys and other crystals with few anions or none in our tests, it missed measured formation enthalpies by 0.05 eV per atom and volumes by 1.5% on average. Its competing phases and elements may have used any of our builds. Put on one zero, their energies agreed within 0.13 meV per atom in nine of ten, but about one magnetic run in fifty ended in another state."}, "notes": ["A learned potential took the relaxation's first steps, and DFT finished it. No distortion of lower symmetry was looked for, except any that an order of spins or orbitals brings, so the crystal may be unstable against one.", "The hull is built from a list of measured and predicted phases of these elements, in the same method. Most of those were relaxed by a learned potential and then loosely by DFT, which in a few left the potential's cell as it was.", "In our tests the cohesive energies of 22 transition metals missed by 0.4 eV per atom on average, and a compound carries its elements' errors in proportion.", "The states at the Fermi level are averaged over about 0.1 eV.", "The formation energy is relative to hcp Y (ferromagnetic in r²SCAN, unlike the real metal; the moments lower that metal by about 40 meV per Y atom), hcp Zn and graphite.", "Our list of phases has no other structure of this formula, so none was compared.", "r²SCAN can give a metal moments that are too large, or that the real one lacks, and can choose the wrong order."], "values": {"formation_energy_eV_per_atom": -0.346, "energy_above_hull_meV_per_atom": 59, "cohesive_energy_eV_per_atom": 4.64, "band_gap_eV": 0.0, "states_at_fermi_level_per_eV_per_atom": 0.47, "unenhanced_sommerfeld_coefficient_mJ_per_K2_per_mol_of_atoms": 1.11, "density_g_per_cm3": 4.91, "volume_Å3_per_atom": 23.3, "magnetic_order": "ferromagnetic", "kind_of_order_is_decided_in_this_method": true, "net_moment_μB_per_formula_unit": 1.03, "dimensions_of_bonding": 3, "is_polar": false, "nearest_neighbours_Å": {"Y–C": 2.44, "Y–Zn": 3.45}, "neighbours": {"Y": "2 C at 2.44 Å (180° apart), 8 Y at 3.45 Å and 4 Zn at 3.45 Å", "Zn": "12 Y at 3.45 Å [cuboctahedron]", "C": "6 Y at 2.44 Å [CY₆ octahedron]"}, "lowest_mixture_of_other_formulas": [{"formula": "Y2C", "space_group": "R-3m", "share_of_atoms": 0.6, "formation_energy_eV_per_atom": -0.418, "structure_is_from": "the Materials Project"}, {"formula": "YZn", "space_group": "Pm-3m", "share_of_atoms": 0.4, "formation_energy_eV_per_atom": -0.385, "structure_is_from": "the Materials Project"}], "energy_above_that_mixture_meV_per_atom": 59}, "structure": {"cell": {"a": 4.884}, "sites": [["Y", "3c", 0, 0.5, 0.5], ["Zn", "1a", 0, 0, 0], ["C", "1b", 0.5, 0.5, 0.5]], "relaxed_in": "r²SCAN", "before_relaxation": {"source": "a calculated one from the Alexandria database", "space_group": "Pm-3m", "cell": {"a": 4.896}, "sites": [["Y", "3c", 0, 0.5, 0.5], ["Zn", "1a", 0, 0, 0], ["C", "1b", 0.5, 0.5, 0.5]]}}, "run_times": {"relaxation_and_ground_state": ["The learned potential PET-MAD, first guess at the structure, which DFT may not use (5 atoms): 11 s on 4 vCPUs (AMD EPYC).", "r²SCAN single point, 10 runs: from 3 s (5 atoms, 5×5×5 k-mesh, spin-polarised) to 43 s (10 atoms, 250 k-points, spin-polarised, light settings) on 4 vCPUs, summing to 2.5 min.", "r²SCAN single point (20 atoms, 128 k-points, spin-polarised, light settings): 39 s on 16 vCPUs (Intel Xeon).", "r²SCAN relaxation (5 atoms, 500 k-points, spin-polarised, 4 steps): 8 s on 4 vCPUs (AMD EPYC).", "r²SCAN single point with band energies (5 atoms, 686 k-points, bands at 85 k-points, spin-polarised): 9 s on 4 vCPUs (AMD EPYC).", "Together these used 22 vCPU-minutes."]}}